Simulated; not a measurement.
{"formula": "LaFeC", "space_group": "C2/m", "property": "relaxed structure and formation energy", "method": {"name": "r²SCAN", "program": "dft", "known_error": "On magnetic metals in our tests, it missed measured formation enthalpies by 0.08 eV per atom and volumes by 2% on average. Its competing phases and elements may have used any of our builds. Put on one zero, their energies agreed within 0.13 meV per atom in nine of ten, but about one magnetic run in fifty ended in another state."}, "notes": ["The hull is built from a list of measured and predicted phases of these elements, in the same method. Most of those were relaxed by a learned potential and then loosely by DFT, which in a few left the potential's cell as it was.", "In our tests the cohesive energies of 22 transition metals missed by 0.4 eV per atom on average, and a compound carries its elements' errors in proportion.", "The states at the Fermi level are averaged over about 0.1 eV.", "The formation energy is relative to double hcp La, ferromagnetic bcc Fe and graphite.", "r²SCAN puts the magnetic metals Cr, Fe and Co too low in energy beside many of their compounds, so one that has been made can seem unstable, most of all where that element is among its competing phases. In our tests, the formation energies of CoSb, Co₂P, Zr₂Co, HfCo₂, FeGe, FeSi and Cr₃Si lay about 0.1 to 0.2 eV per atom above measured ones, but those of Pt's alloys with Cr or Fe (CrPt₃, FePt, FePt₃ and Fe₃Pt) lay about as far below.", "r²SCAN can give a metal moments that are too large, or that the real one lacks, and can choose the wrong order."], "values": {"formation_energy_eV_per_atom": -0.106, "energy_above_hull_meV_per_atom": 87, "cohesive_energy_eV_per_atom": 5.51, "band_gap_eV": 0.0, "states_at_fermi_level_per_eV_per_atom": 0.57, "unenhanced_sommerfeld_coefficient_mJ_per_K2_per_mol_of_atoms": 1.35, "density_g_per_cm3": 6.5, "volume_Å3_per_atom": 17.6, "magnetic_order": "antiferromagnetic", "kind_of_order_is_decided_in_this_method": true, "net_moment_μB_per_formula_unit": 0.0, "dimensions_of_bonding": 3, "is_polar": false, "nearest_neighbours_Å": {"Fe–C": 1.87, "La–C": 2.64}, "neighbours": {"La": "3 C (1 at 2.64 and 2 at 2.70 Å), 8 Fe at 3.31 to 3.62 Å and 6 La at 3.34 to 3.89 Å", "Fe": "3 C (1 at 1.87, 1 at 1.88 and 1 at 1.90 Å), 2 Fe at 2.45 and 2.47 Å and 6 La at 3.31 to 3.48 Å", "C": "3 Fe (1 at 1.87, 1 at 1.88 and 1 at 1.90 Å) and 3 La (1 at 2.64 and 2 at 2.70 Å) [CFe₃La₃ octahedron, angles 77 to 103°]"}, "lowest_mixture_of_other_formulas": [{"formula": "La7Fe4C9", "space_group": "C2/m", "share_of_atoms": 0.606, "formation_energy_eV_per_atom": -0.253, "structure_is_by_analogy": true}, {"formula": "Fe", "share_of_atoms": 0.212}, {"formula": "La2C", "space_group": "R-3m", "share_of_atoms": 0.182, "formation_energy_eV_per_atom": -0.223, "structure_is_by_analogy": true}], "energy_above_that_mixture_meV_per_atom": 87}, "structure": {"cell": {"a": 11.469, "b": 5.261, "c": 3.707, "beta": 109.2}, "sites": [["La", "4i", 0.1552, 0, 0.3944], ["Fe", "4i", 0.4253, 0, 0.1759], ["C", "4i", 0.3989, 0, 0.6464]], "relaxed_in": "r²SCAN", "before_relaxation": {"source": "a calculated one from the Alexandria database", "space_group": "C2/m", "cell": {"a": 11.143, "b": 5.21, "c": 3.672, "beta": 105.54}, "sites": [["La", "4i", 0.153, 0, 0.3217], ["Fe", "4i", 0.4252, 0, 0.1891], ["C", "4i", 0.3983, 0, 0.6652]]}}, "notes_on_the_results": {"notes": ["DFT reaches this structure both by itself and after a learned potential has taken the relaxation's first steps. No distortion of lower symmetry was looked for, except any that an order of spins or orbitals brings, so the crystal may be unstable against one.", "Through its 3 C, La shares edges with 2 La, and corners with 2 La (La–C–La 155°) and 9 Fe. Through its 3 C, Fe shares edges with 2 Fe, and corners with 9 La and 2 Fe (Fe–C–Fe 162°).", "Another structure of this formula, one built by analogy with a form of PrFeC, in space group Cmme, lies 32 meV per atom above the crystal."]}, "run_times": {"relaxation_and_ground_state": ["The learned potential PET-OMat, first guess at the structure, which DFT may not use (6 atoms): 8 s on 4 vCPUs (AMD EPYC).", "r²SCAN single point, 13 runs (6 atoms): from 12 s (96 k-points, spin-polarised) to 37 s (432 k-points, spin-polarised, light settings) on 4 vCPUs (AMD EPYC), summing to 4.9 min.", "r²SCAN single point, 26 runs (spin-polarised): from 10 s (12 atoms, 240 k-points, light settings) to 34 s (12 atoms, 480 k-points) on 16 vCPUs (AMD EPYC), summing to 6.8 min.", "r²SCAN relaxation, 13 runs (spin-polarised): from 12 s (6 atoms, 144 k-points, 5 steps) to 38 s (6 atoms, 880 k-points, 6 steps) on 16 vCPUs (AMD EPYC), summing to 5.5 min.", "r²SCAN single point with band energies (12 atoms, 480 k-points, bands at 282 k-points, spin-polarised): 39 s on 16 vCPUs (AMD EPYC).", "Together these used 3.8 vCPU-hours."]}}